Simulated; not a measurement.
{"material": "amorphous Si₇₂P₂₈ oxide", "nominal_atomic_percent": {"O": 68.15, "P": 8.92, "Si": 22.93}, "how_its_cells_were_made": "The learned potential PET-MAD-S 1.6 cooled 6 melts of about 100 atoms (starting temperature 4200 to 4500 K) at 92 to 99 K/ps, with its pressure corrected to DFT's, to 45% of their starting temperature, and then to 300 K in a few ps. VASP, in r²SCAN+rVV10 without spin, then relaxed each glass's atoms and volume at 0 K. Springs kept the hot anions from pairing. So fast a quench leaves more disorder than a real glass has, and the composition may really crystallise or unmix.", "cell": "Number 1 of 6. One cell's values scatter about the glass's.", "atoms_in_the_cell": {"O": 66, "P": 8, "Si": 23}, "structure": {"method": "A learned potential's quench, last relaxed in r²SCAN+rVV10 by our DFT code.", "cubic_cell_side_angstrom": 11.275, "positions_angstrom": {"O": [[8.84, 8.6, 9.89], [3.54, 9.46, 6.9], [1.61, 2.5, 5.79], [7.28, 1.11, 6.81], [10.93, 1.25, 3.62], [1.96, 10.57, 0.55], [0.12, 1.53, 7.75], [9.03, 1.46, 10.61], [6.7, 1.64, 9.28], [0.42, 10.27, 8.06], [8.78, 0.32, 1.64], [6.55, 0.54, 0.88], [3.6, 3.64, 1.54], [6.71, 2.4, 3.06], [9.21, 10.02, 6.83], [3.74, 5.28, 3.69], [6.0, 5.94, 7.99], [9.22, 6.13, 6.41], [4.07, 6.82, 9.58], [1.12, 0.56, 9.84], [10.67, 7.38, 0.13], [11.08, 8.28, 6.46], [4.4, 1.26, 10.87], [10.9, 6.59, 4.46], [1.84, 5.03, 5.48], [6.78, 9.99, 2.71], [3.9, 5.91, 0.74], [8.03, 3.62, 6.18], [9.1, 10.9, 4.38], [3.04, 7.44, 5.21], [8.9, 9.16, 1.24], [4.12, 4.07, 10.31], [6.91, 9.9, 5.37], [6.94, 9.7, 11.22], [7.37, 10.49, 8.69], [6.72, 5.75, 5.6], [4.35, 2.72, 3.95], [4.33, 5.42, 6.23], [4.55, 1.17, 2.12], [10.76, 4.93, 11.01], [8.94, 2.52, 8.27], [8.77, 5.05, 4.1], [2.44, 0.4, 7.78], [1.86, 3.53, 3.46], [5.86, 4.33, 0.92], [11.18, 0.98, 0.8], [10.87, 9.92, 10.87], [11.04, 6.52, 9.01], [10.7, 5.16, 2.28], [5.48, 0.52, 4.29], [3.46, 9.99, 9.56], [6.56, 6.13, 10.53], [11.05, 3.98, 4.69], [4.51, 10.35, 0.8], [4.65, 9.34, 4.38], [5.04, 0.1, 7.84], [8.93, 8.27, 4.95], [6.24, 8.27, 9.13], [3.06, 8.28, 0.22], [5.37, 7.69, 6.32], [8.4, 5.28, 0.96], [11.26, 10.88, 5.55], [7.73, 3.77, 10.28], [1.58, 6.25, 10.76], [9.65, 1.59, 5.77], [9.62, 2.99, 1.31]], "P": [[4.36, 4.42, 0.42], [5.61, 6.2, 6.55], [10.3, 0.59, 4.75], [0.02, 6.31, 10.42], [5.43, 1.74, 3.32], [1.27, 3.61, 4.94], [5.04, 0.56, 0.7], [0.97, 0.5, 8.31]], "Si": [[6.56, 0.5, 8.15], [5.99, 10.25, 4.07], [8.5, 9.77, 5.39], [7.37, 9.28, 9.75], [8.25, 5.09, 5.62], [7.65, 10.41, 1.31], [3.17, 5.84, 5.1], [9.62, 1.43, 0.86], [9.85, 4.55, 1.05], [10.83, 9.85, 6.77], [3.42, 3.78, 3.13], [3.1, 6.81, 10.9], [10.37, 5.2, 3.83], [8.11, 2.34, 9.64], [4.09, 8.59, 5.69], [3.65, 10.62, 8.08], [8.51, 2.18, 6.76], [3.24, 9.85, 11.17], [9.78, 8.77, 11.23], [0.59, 11.13, 11.2], [10.06, 7.32, 5.63], [5.67, 6.81, 9.39], [7.16, 4.85, 0.03]]}}, "density": {"method": "The volume that VASP's r²SCAN+rVV10 gave after the learned potential's quench.", "known_error": "It was 4% from the measured density (root mean square) in 45 oxide glasses and dense films.", "g_per_cm3": 2.26}, "thermal_conductivity": {"method": "Calculated by the harmonic theory of Allen and Feldman, in r²SCAN+rVV10 without spin, by our plane-wave PAW DFT code. That relaxed the cell's atoms again at its volume, to 0.003 eV/Å, and found its force constants by perturbation theory, at 500 eV and Γ. They were interpolated to 4×4×4 wavevectors, with the long-ranged forces of the Born charges. A mode's diffusivity sums its couplings to the others by the heat flux, and we gave that sum's delta function a Gaussian's standard deviation of 1.6 meV, which is four spacings of the lower half of the modes. The modes have Bose–Einstein statistics, and the structure is frozen at every temperature. Anharmonicity, the long free paths of sound waves, any electrons' heat and a film's interfaces are left out.", "known_error": "It usually reads low, and it failed its check on films. For about 55 bulk oxide glasses at room temperature, it gave a median 0.8 of the measured value, and 0.65 to 1.1 for eight in ten. About a quarter of those were measured as diffusivities, which we multiplied by our own heat capacities. For 19 oxide and nitride films the median was 0.8 too, but that range was 0.5 to 1.6, and it predicted the changes between one laboratory's films no better than assuming none. In–Zn and In–Ga–Zn oxides read 0.45 to 0.75, and no oxide of Hf or Zr could be checked. Other temperatures are nearly unchecked, and the cold values can be much lower still, as Si₃N₄'s was at 100 K.", "at_300_k_w_per_m_k": 0.756, "along_x_y_and_z_at_300_k_w_per_m_k": [0.845, 0.878, 0.546], "by_temperature_w_per_m_k": {"100 K": 0.381, "150 K": 0.522, "200 K": 0.623, "250 K": 0.698, "300 K": 0.756, "400 K": 0.838, "500 K": 0.89, "600 K": 0.925}}, "dielectric_response": {"method": "Perturbation theory in r²SCAN+rVV10 by our DFT code, on a shifted 2×2×2 mesh, with the ions' part from the harmonic modes at Γ. One soft mode can dominate that part in a cell.", "known_error": "These weren't themselves checked against measurements. In 356 oxide cells both constants were a median 2% above those of a method in VASP, whose static constant erred by about 25% against measured oxides. That one was 1.6 to 1.8 times too high for five of nine films with much La or Zr, and only 0.4 to 0.6 of the four highest measured constants, those of Nb₂O₅, SrTa₂O₆, LaLuO₃ and a bismuth borate.", "electronic_dielectric_constant": 2.16, "static_dielectric_constant": 3.93, "mean_born_charges_e": {"O": -1.53, "P": 3.34, "Si": 3.24}}, "run_times": ["r²SCAN+rVV10 relaxation, perturbation theory with a field and Allen–Feldman sums in our DFT code (97 atoms): 477 s on 16 vCPUs (AMD EPYC)."]}